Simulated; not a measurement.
{"material": "amorphous SiO₂/largely crystalline HfO₂ with an oxide layer of Al, at 10.9×10¹⁴ cations/cm²", "family": "thinner and thicker dipole layers between amorphous silica and largely crystalline hafnia", "design": {"dopant": "Al", "codopant": null, "share": 50, "cations": 12}, "added_cations_1e14_per_cm2": {"Al": 10.88}, "method": "Learned potentials made this structure. NEP89 quenched the two films, and PET-MAD relaxed them, and then, with every mass set to 25 u, melted the middle of the stack at 5000 K, held it at 3200 K for 4.5 ps, cooled it to 1400 K in 9 ps and then to 100 K, and relaxed it. r²SCAN at 500 eV (PAW, Γ point, dipole correction) then relaxed it for up to 12 steps, towards 0.12 eV/Å. Atoms tagged 0 stayed where the potentials put them, and those tagged 2 moved as one body. The undoped stacks' and crystalline oxides' values were calculated beforehand in the DFT code, with the same PAW files. A threshold shift is the vacuum step of a blank, which is the same stack with a layer of HfO₂, less this stack's. The blank's layer has as many cations as this one. What HSE06 adds to the blank is taken from a blank with eight. No cell was tested for whether bonds still join the silica to the hafnia.", "check_against_measurements": "At this dose the method failed its check. With La, Al and Y, mean shifts from the blank were 0.37 V off, where predicting no shift gives 0.29, though the three came out in the measured order. From the stack with no layer, which wasn't the check's zero, they were 0.20 V off. The measured values were interpolated or scaled from other doses, and the other elements and quantities are unchecked at this one. Measured with Al alone, in other stacks: +40 mV for each 10¹⁴/cm² (Suarez-Segovia et al., IEEE Electron Device Letters), and +0.12 V for 0.56 nm of its oxide (Zheng et al., IEEE Transactions on Electron Devices, 2022).", "limits": "There is no silicon channel, gate metal or fixed charge, and the layer was put at the interface by hand. The potentials have no explicit long-range electrostatics. PET-MAD's energies favour large dipoles more than r²SCAN's do, so it probably exaggerates differences between layers. The slab's free faces can set its gap. The melt's height is fixed by an assumed volume for each oxide, which the added thickness mostly repeats.", "note": "This is one small glass. Its step scatters from glass to glass by 0.6 to 1.2 V, depending on the layer, so only the mean of many is a prediction. A state's shares are as the DFT code divides it among the atoms, and another division would give other shares.", "zero_of_the_shifts": "The blank only adds HfO₂ to HfO₂, which should shift nothing, yet its vacuum step lies 0.41 ± 0.05 V from that of the stack with no layer, for an unknown cause. So the zero of these shifts is unsure by about that much, and those from the blank were mostly more negative than the measured ones.", "threshold_shift_of_all_cells_V": {"mean": 0.295, "standard_error": 0.088, "cells": 125, "mean_from_the_stack_with_no_layer": 0.718}, "r2SCAN": {"vacuum_step_hafnia_less_silica_eV": -0.801, "slab_gap_eV": 4.401, "highest_filled_state_shares": {"O": 0.95, "Si": 0.0, "Hf": 0.04, "Al": 0.01}, "lowest_empty_state_shares": {"O": 0.57, "Si": 0.06, "Hf": 0.26, "Al": 0.11}, "threshold_shift_V": -1.044, "largest_force_left_eV_per_angstrom": 0.062, "dopants": {"Al": {"effective_coordination_number": 4.13, "oxygen_bond_angstrom": 1.796, "share_of_its_oxygens_on_Si": 0.45, "share_of_its_oxygens_on_Hf": 0.39}}, "Si_O_Si_bridges": 41, "oxygens_on_one_Si": 14, "O_O_bonds": 0}, "structure_from_the_learned_potentials": {"cell_angstrom": [10.5, 10.5, 30.0], "elements": "O O Si O O O O Si Si O O Si O O O Si O O Si Si Si O O Si O O O Si O O Si Si O O O O O Si Si O O O Si Si O O Si O O Si O O O O O O O O O Si O Si Si O O O O Si Si O O Si O Hf O Hf O Hf Hf O O Hf Hf O O O O Hf O O O O O O O Hf O Hf O Hf O Hf O O Hf O O Hf O O O Hf O Hf O O O O O Hf O O O Hf O O O O Hf Hf O Hf Hf Hf O O O Hf O O O O O Hf O O O O O O Al O Al O O O O O Al Al O Al Al Al O O Al O Al Al O O Al Al", "tags": "011101000101001110010010000011001100010010101110111010100001101011110111112211121121222211222112111112122111222222221111121112121221121222211222111111111111111111111111111111", "positions_angstrom": [[2.293, 9.936, 7.439], [4.091, 1.065, 13.128], [10.17, 1.62, 13.406], [2.726, 5.27, 11.24], [10.026, 10.475, 7.644], [7.751, 4.359, 9.319], [7.614, 9.796, 6.335], [3.198, 8.731, 6.844], [0.568, 2.601, 8.912], [10.374, 0.897, 11.956], [9.346, 1.275, 5.547], [3.858, 0.132, 11.843], [1.461, 1.271, 8.92], [9.196, 4.045, 5.679], [7.294, 0.329, 10.892], [7.172, 5.855, 9.641], [4.08, 9.041, 12.153], [6.15, 9.936, 8.491], [1.002, 10.329, 8.338], [5.807, 4.224, 11.442], [3.392, 6.002, 7.721], [3.493, 7.612, 7.997], [3.118, 4.347, 13.762], [0.441, 7.893, 6.044], [5.853, 1.203, 6.529], [0.282, 7.858, 7.686], [1.754, 5.787, 7.787], [6.083, 5.442, 6.986], [2.833, 6.922, 13.226], [4.739, 0.436, 10.537], [0.398, 6.431, 8.496], [9.341, 2.633, 6.468], [6.143, 5.678, 10.861], [4.484, 3.523, 10.829], [2.081, 8.043, 5.772], [0.166, 2.857, 7.37], [4.703, 9.292, 6.363], [3.145, 4.224, 10.076], [6.062, 10.117, 6.874], [10.09, 9.16, 5.463], [0.732, 5.446, 12.986], [6.029, 2.026, 8.99], [2.354, 5.436, 12.819], [9.2, 10.286, 6.239], [0.69, 9.64, 9.885], [1.72, 3.571, 9.616], [0.932, 10.198, 11.425], [9.614, 5.577, 7.9], [0.889, 9.222, 12.735], [9.985, 5.138, 14.027], [9.73, 2.711, 9.898], [6.267, 6.156, 8.429], [3.116, 9.154, 14.557], [4.55, 5.86, 6.52], [7.447, 0.664, 16.213], [10.116, 6.56, 5.532], [7.469, 5.895, 6.213], [5.995, 3.833, 6.99], [8.076, 2.392, 7.448], [6.129, 0.531, 9.75], [7.832, 7.439, 19.449], [9.087, 5.544, 6.324], [8.611, 3.704, 10.5], [3.85, 4.76, 8.69], [6.464, 6.467, 17.346], [9.456, 7.608, 12.039], [2.348, 0.437, 11.407], [9.523, 6.538, 10.931], [6.465, 2.39, 7.472], [5.87, 4.549, 13.008], [0.408, 6.534, 10.07], [3.866, 8.128, 13.46], [6.378, 5.008, 20.822], [8.309, 0.422, 20.338], [4.694, 0.476, 22.528], [8.186, 1.738, 24.106], [0.89, 9.502, 18.816], [1.16, 5.663, 20.434], [2.99, 3.431, 18.923], [6.432, 2.889, 24.535], [0.316, 5.064, 15.541], [6.641, 8.364, 18.078], [9.932, 4.324, 23.004], [10.056, 1.614, 20.213], [4.694, 5.726, 22.522], [9.939, 0.447, 24.481], [1.183, 0.481, 22.523], [4.688, 6.985, 24.104], [1.117, 4.284, 18.857], [0.447, 8.48, 15.169], [9.942, 8.139, 24.533], [8.19, 8.454, 22.72], [4.691, 8.453, 22.715], [6.574, 9.927, 20.952], [6.493, 3.402, 17.067], [4.687, 1.738, 24.106], [7.737, 1.943, 19.147], [4.551, 5.939, 20.349], [8.264, 9.732, 18.656], [6.424, 1.578, 17.618], [2.552, 2.855, 16.683], [1.184, 1.739, 24.105], [10.084, 7.171, 17.529], [1.183, 3.205, 22.714], [1.185, 6.989, 24.1], [2.903, 9.845, 20.869], [9.496, 6.717, 14.4], [9.663, 3.207, 18.983], [6.443, 0.448, 24.478], [4.686, 3.2, 22.712], [2.936, 5.696, 24.466], [9.939, 9.576, 23.007], [8.182, 5.731, 22.523], [2.935, 4.319, 23.001], [8.184, 3.204, 22.716], [1.178, 5.729, 22.52], [5.499, 10.155, 18.494], [10.059, 2.609, 17.118], [5.206, 7.767, 19.7], [9.794, 8.366, 19.036], [2.738, 6.797, 20.288], [2.936, 8.136, 24.532], [4.433, 4.89, 18.562], [4.774, 9.615, 20.234], [8.421, 4.664, 18.751], [6.437, 5.696, 24.48], [9.896, 4.391, 20.887], [6.436, 8.138, 24.537], [0.806, 3.07, 15.787], [6.442, 9.571, 23.009], [8.194, 0.481, 22.525], [1.163, 0.274, 20.229], [8.238, 5.734, 20.359], [6.435, 4.323, 23.006], [2.15, 1.536, 18.965], [9.934, 2.89, 24.533], [2.936, 0.447, 24.474], [8.188, 6.986, 24.108], [2.935, 2.888, 24.532], [4.691, 8.216, 16.811], [9.869, 9.664, 20.885], [1.188, 8.456, 22.71], [9.933, 5.697, 24.476], [2.939, 9.572, 23.007], [8.483, 1.741, 13.341], [5.877, 2.731, 14.461], [5.219, 7.644, 14.135], [0.527, 0.901, 14.649], [9.26, 4.945, 11.322], [4.445, 2.061, 18.304], [3.166, 1.282, 17.29], [6.449, 10.479, 13.784], [7.764, 0.172, 12.581], [8.73, 9.596, 13.721], [5.084, 5.356, 15.649], [0.188, 3.116, 13.787], [4.639, 0.674, 16.025], [10.149, 6.907, 20.379], [5.25, 1.102, 14.394], [5.722, 4.899, 17.283], [2.333, 10.374, 16.546], [10.408, 6.934, 15.907], [7.365, 3.279, 13.523], [10.005, 8.314, 13.52], [3.038, 4.266, 20.782], [7.278, 3.258, 11.519], [1.464, 9.882, 14.977], [8.312, 6.928, 9.906], [7.541, 9.84, 15.098], [3.878, 9.54, 16.125], [8.545, 4.424, 14.003], [7.14, 8.406, 15.999], [4.774, 4.249, 14.347], [5.712, 7.14, 15.752]]}, "structure_after_r2SCAN": {"cell_angstrom": [10.5, 10.5, 30.0], "elements": "O O Si O O O O Si Si O O Si O O O Si O O Si Si Si O O Si O O O Si O O Si Si O O O O O Si Si O O O Si Si O O Si O O Si O O O O O O O O O Si O Si Si O O O O Si Si O O Si O Hf O Hf O Hf Hf O O Hf Hf O O O O Hf O O O O O O O Hf O Hf O Hf O Hf O O Hf O O Hf O O O Hf O Hf O O O O O Hf O O O Hf O O O O Hf Hf O Hf Hf Hf O O O Hf O O O O O Hf O O O O O O Al O Al O O O O O Al Al O Al Al Al O O Al O Al Al O O Al Al", "tags": "011101000101001110010010000011001100010010101110111010100001101011110111112211121121222211222112111112122111222222221111121112121221121222211222111111111111111111111111111111", "positions_angstrom": [[2.293, 9.936, 7.439], [4.077, 0.847, 13.151], [10.158, 1.45, 13.366], [2.797, 5.216, 11.216], [10.026, 10.475, 7.644], [7.738, 4.314, 9.282], [7.614, 9.796, 6.335], [3.198, 8.731, 6.844], [0.568, 2.601, 8.912], [10.371, 0.747, 11.914], [9.346, 1.275, 5.547], [3.858, -0.033, 11.829], [1.461, 1.271, 8.92], [9.196, 4.045, 5.679], [7.305, 0.263, 10.871], [7.147, 5.796, 9.645], [4.059, 8.857, 12.085], [6.15, 9.936, 8.491], [1.002, 10.329, 8.338], [5.802, 4.092, 11.404], [3.392, 6.002, 7.721], [3.493, 7.612, 7.997], [3.092, 4.133, 13.699], [0.441, 7.893, 6.044], [5.853, 1.203, 6.529], [0.282, 7.858, 7.686], [1.754, 5.787, 7.787], [6.083, 5.442, 6.986], [2.794, 6.745, 13.244], [4.754, 0.369, 10.555], [0.398, 6.431, 8.496], [9.341, 2.633, 6.468], [6.122, 5.562, 10.857], [4.478, 3.405, 10.772], [2.081, 8.043, 5.772], [0.166, 2.857, 7.37], [4.703, 9.292, 6.363], [3.164, 4.168, 10.052], [6.062, 10.117, 6.874], [10.09, 9.16, 5.463], [0.741, 5.211, 12.861], [6.029, 2.026, 8.99], [2.357, 5.265, 12.78], [9.2, 10.286, 6.239], [0.7, 9.579, 9.836], [1.716, 3.567, 9.6], [0.944, 10.065, 11.398], [9.614, 5.577, 7.9], [0.913, 9.066, 12.685], [10.031, 4.869, 13.947], [9.729, 2.669, 9.887], [6.267, 6.156, 8.429], [3.135, 8.952, 14.501], [4.55, 5.86, 6.52], [7.503, 0.393, 16.154], [10.116, 6.56, 5.532], [7.469, 5.895, 6.213], [5.995, 3.833, 6.99], [8.076, 2.392, 7.448], [6.131, 0.514, 9.752], [7.966, 7.048, 19.326], [9.087, 5.544, 6.324], [8.588, 3.644, 10.465], [3.85, 4.76, 8.69], [6.544, 6.165, 17.221], [9.41, 7.552, 12.004], [2.36, 0.302, 11.376], [9.492, 6.475, 10.91], [6.465, 2.39, 7.472], [5.85, 4.35, 12.98], [0.392, 6.495, 10.07], [3.866, 7.932, 13.4], [6.522, 4.645, 20.725], [8.449, 0.052, 20.249], [4.846, 0.086, 22.439], [8.338, 1.347, 24.018], [1.049, 9.121, 18.739], [1.31, 5.318, 20.36], [3.124, 3.114, 18.86], [6.584, 2.498, 24.446], [0.401, 4.825, 15.444], [6.764, 8.029, 18.004], [10.084, 3.933, 22.915], [10.19, 1.229, 20.116], [4.846, 5.335, 22.433], [10.091, 0.057, 24.392], [1.335, 0.091, 22.434], [4.84, 6.595, 24.015], [1.261, 3.964, 18.777], [0.469, 8.293, 15.121], [10.094, 7.748, 24.444], [8.342, 8.063, 22.631], [4.843, 8.062, 22.626], [6.736, 9.53, 20.866], [6.551, 3.102, 16.985], [4.839, 1.348, 24.018], [7.865, 1.585, 19.081], [4.707, 5.597, 20.271], [8.406, 9.365, 18.561], [6.515, 1.29, 17.582], [2.693, 2.579, 16.569], [1.336, 1.348, 24.016], [10.237, 6.843, 17.435], [1.335, 2.815, 22.625], [1.338, 6.598, 24.011], [3.046, 9.494, 20.784], [9.596, 6.487, 14.3], [9.833, 2.849, 18.918], [6.595, 0.057, 24.389], [4.838, 2.809, 22.623], [3.088, 5.306, 24.377], [10.091, 9.185, 22.918], [8.334, 5.341, 22.434], [3.087, 3.928, 22.912], [8.336, 2.814, 22.627], [1.33, 5.338, 22.431], [5.635, 9.833, 18.435], [10.232, 2.325, 17.024], [5.346, 7.426, 19.62], [9.929, 8.008, 18.954], [2.893, 6.442, 20.269], [3.088, 7.745, 24.443], [4.538, 4.584, 18.477], [4.92, 9.279, 20.166], [8.562, 4.275, 18.672], [6.589, 5.306, 24.391], [10.053, 4.011, 20.798], [6.588, 7.747, 24.448], [0.94, 2.829, 15.691], [6.594, 9.181, 22.92], [8.346, 0.09, 22.436], [1.308, -0.097, 20.135], [8.384, 5.359, 20.261], [6.587, 3.932, 22.917], [2.238, 1.221, 18.877], [10.086, 2.499, 24.444], [3.088, 0.056, 24.385], [8.34, 6.595, 24.019], [3.087, 2.497, 24.443], [4.716, 7.919, 16.743], [10.011, 9.288, 20.792], [1.341, 8.065, 22.621], [10.085, 5.307, 24.387], [3.092, 9.181, 22.918], [8.474, 1.572, 13.304], [5.874, 2.499, 14.394], [5.22, 7.409, 14.05], [0.592, 0.746, 14.579], [9.217, 4.888, 11.289], [4.542, 1.731, 18.264], [3.242, 1.001, 17.23], [6.465, 10.245, 13.728], [7.782, 0.004, 12.546], [8.777, 9.446, 13.689], [5.076, 5.09, 15.585], [0.163, 2.955, 13.721], [4.696, 0.379, 15.995], [10.285, 6.535, 20.286], [5.278, 0.858, 14.378], [5.794, 4.607, 17.174], [2.377, 10.121, 16.492], [10.508, 6.682, 15.799], [7.352, 3.107, 13.492], [10.039, 8.144, 13.49], [3.185, 3.899, 20.715], [7.28, 3.146, 11.46], [1.494, 9.69, 14.935], [8.278, 6.878, 9.896], [7.565, 9.588, 15.036], [3.908, 9.253, 16.078], [8.539, 4.248, 13.945], [7.169, 8.132, 15.898], [4.74, 3.988, 14.293], [5.726, 6.876, 15.666]]}, "run_times": ["melt and quench of 2 cells with the learned potential PET-MAD, 64 runs (174 atoms): 3,056 to 6,190 s each on 4 vCPUs (AMD EPYC).", "r²SCAN relaxation, 128 runs (174 atoms): 103 to 1,002 s each on 16 vCPUs (AMD EPYC, Intel Xeon).", "HSE06 single point, 4 runs (174 atoms): 357 to 930 s each on 16 vCPUs (AMD EPYC, Intel Xeon)."]}